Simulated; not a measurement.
{"formula": "CsNaOs2O8", "space_group": "P-3m1", "property": "Mössbauer parameters", "of": {"nucleus": "189Os"}, "method": {"name": "r²SCAN", "program": "dft", "known_error": "These runs use the DFT code's usual PAW data, as the ground state did."}, "notes": ["The parameters are for atoms at rest. Velocities are for the γ ray of 36.2 keV. The coupling is eQVzz, for the ground level's tabulated quadrupole moment Q of +860 mb (Stone, IAEA, INDC(NDS)-0833, 2021).", "The hyperfine field rests on the calculated magnetic order, leaves out its orbital and dipolar parts, which can be as large, and isn't given as a value. It has hardly been tested at this nucleus, and may be several times off.", "The isomer shift is against a source of ¹⁸⁹Ir, from the density at the nucleus by a straight line that is fitted to the measured shifts of 5 sites. So few sites, none of them in an alloy, make the known error itself unsure, and three of them are complex ions, which we calculated in salts of our own choice. We haven't compared this nucleus's calculated couplings with measured ones.", "Spin–orbit coupling is left out, which can move the gradients at and beside Os. In our tests it moved some heavy elements' by next to nothing, and Bi's in Bi₂Se₃ by over half.", "The gradients are those of the magnetic state, whose order, uneven filling of the orbitals or slight distortion can give a site a gradient or an asymmetry that the structure's symmetry forbids.", "The gradient at Os depends on how its open d shell is filled, which spin–orbit coupling, left out here, can change. In our tests on four salts of Fe with nearly degenerate d orbitals, the splittings were mostly 1.6 to 3 times too large.", "The remaining notes are on the crystal's structure and ground state.", "The magnetic orders were compared without spin–orbit coupling, which is strong on Os, and can change which is lowest.", "r²SCAN can choose the wrong magnetic order, or give one to a crystal that really has none."], "caution": "The crystal's structure or ground state is in some doubt; see the notes after the results.", "values": {"sites": {"Os": {"isomer_shift_mm_per_s": -2.59, "quadrupole_coupling_mm_per_s": 19.25, "Vzz_1e21_V_per_m2": 27.0, "asymmetry": 0.13, "Vzz_axis": "at 54° to its shortest bond (to O)", "contact_hyperfine_field_T": null}}}, "structure": {"cell": {"a": 6.025, "c": 8.108}, "sites": [["Cs", "1a", 0, 0, 0], ["Na", "1b", 0, 0, 0.5], ["Os", "2d", "1/3", "2/3", 0.2513], ["O", "2d", "1/3", "2/3", 0.0362], ["O", "6i", 0.175, 0.825, 0.3182]], "relaxed_in": "r²SCAN", "starting_structure": "a calculated one from the Alexandria database"}, "ground_state": {"method": "r²SCAN", "program": "dft", "energy_above_hull_meV_per_atom": 35, "magnetic_order": "antiferromagnetic", "kind_of_order_is_decided_in_this_method": false}, "notes_on_the_results": {"notes": ["At Os the calculation gives a contact hyperfine field of size 35.5 T.", "By Löwdin's projections in the DFT code, Os's d orbitals hold 5.55 electrons, and dxy + dx²−y² − (dxz + dyz)/2 − dz² is +0.36, with z along the axis of Vzz. These counts move charge from anions to cations, so they compare only between sites with like neighbours, and to about 0.03 electron. A positive imbalance makes Vzz more positive, but uneven p orbitals, which aren't counted, often outweigh it.", "The remaining notes are on the crystal's structure and ground state.", "The magnetic order is undecided, since the lowest states are too close to rank with confidence.", "In its magnetic order, a distortion strains the crystal by up to 1.0% and shifts atoms by up to 0.08 Å, which is averaged out in the structure that is given.", "Without a U, the gap in r²SCAN of a compound with moments on an open d shell can be several times too narrow."]}, "run_times": {"this_property": ["r²SCAN single point with electric field gradients (24 atoms, 144 k-points, spin-polarised): 18 s on 16 vCPUs (AMD EPYC).", "r²SCAN single point (24 atoms, 144 k-points, spin-polarised): 2.0 min on 16 vCPUs (Intel Xeon).", "Together these used 37 vCPU-minutes."]}}